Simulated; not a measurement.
{"formula": "Hf2Pt9In", "space_group": "P4/mmm", "property": "relaxed structure and formation energy", "method": {"name": "r²SCAN", "program": "our DFT code", "known_error": "On alloys and other crystals with few anions or none in our tests, it missed measured formation enthalpies by 0.05 eV per atom and volumes by 1.5% on average. Its competing phases and elements may have used any of our builds. Put on one zero, their energies agreed within 0.13 meV per atom in nine of ten, but about one magnetic run in fifty ended in another state."}, "notes": ["A learned potential took the relaxation's first steps, and DFT finished it. No distortion of lower symmetry was looked for, except any that an order of spins or orbitals brings, so the crystal may be unstable against one.", "The values with spin–orbit coupling rest on a further run, with no atom moved. All the others leave it out. In our tests on six compounds, our DFT code and VASP differed by 0.01 eV per atom on average in the coupling's effect on the formation energy.", "The hull is built from a list of measured and predicted phases of these elements, in the same method. Most of those were relaxed by a learned potential and then loosely by DFT, which in a few left the potential's cell as it was.", "In our tests the cohesive energies of 22 transition metals missed by 0.4 eV per atom on average, and a compound carries its elements' errors in proportion.", "The states at the Fermi level are averaged over about 0.1 eV.", "A label such as Pt1 counts that element's sites, in the structure's order.", "The formation energy is relative to hcp Hf, fcc Pt and tetragonal In.", "Our list of phases has no other structure of this formula, so none was compared."], "values": {"formation_energy_eV_per_atom": -0.945, "energy_above_hull_meV_per_atom": 0, "cohesive_energy_eV_per_atom": 6.47, "band_gap_eV": 0.0, "states_at_fermi_level_per_eV_per_atom": 0.35, "unenhanced_sommerfeld_coefficient_mJ_per_K2_per_mol_of_atoms": 0.82, "density_g_per_cm3": 19.14, "volume_Å3_per_atom": 16.11, "magnetic_order": "none", "formation_energy_with_spin_orbit_eV_per_atom": -0.913, "band_gap_with_spin_orbit_eV": 0.0, "states_at_fermi_level_with_spin_orbit_per_eV_per_atom": 0.37, "dimensions_of_bonding": 3, "is_polar": false, "nearest_neighbours_Å": {"Hf–Pt": 2.78, "Pt–Pt": 2.81, "Pt–In": 2.83}, "neighbours": {"Hf": "12 Pt (4 at 2.78, 4 at 2.84 and 4 at 2.85 Å) [cuboctahedron]", "Pt1": "4 In at 2.83 Å and 8 Pt at 2.87 Å [cuboctahedron]", "Pt2": "8 Pt (4 at 2.82 and 4 at 2.83 Å) and 4 Hf at 2.85 Å [cuboctahedron]", "Pt3": "8 Pt (4 at 2.81 and 4 at 2.82 Å) and 4 Hf at 2.84 Å [cuboctahedron]", "Pt4": "2 Hf at 2.78 Å, 8 Pt (2 at 2.81, 4 at 2.83 and 2 at 2.87 Å) and 2 In at 2.87 Å [cuboctahedron]", "In": "12 Pt (4 at 2.83 and 8 at 2.87 Å) [cuboctahedron]"}, "shortest_distances_of_other_pairs_Å": {"Hf–In": 3.99}, "lowest_mixture_of_other_formulas": [{"formula": "Hf3Pt12In", "space_group": "P4/mmm", "share_of_atoms": 0.667, "formation_energy_eV_per_atom": -0.998, "structure_is_from": "Alexandria"}, {"formula": "HfPt6In", "space_group": "P4/mmm", "share_of_atoms": 0.333, "formation_energy_eV_per_atom": -0.832, "structure_is_from": "Alexandria"}], "energy_above_that_mixture_meV_per_atom": -2}, "structure": {"cell": {"a": 4.009, "c": 12.026}, "sites": [["Hf", "2g", 0, 0, 0.3317], ["Pt", "1c", 0.5, 0.5, 0], ["Pt", "2e", 0, 0.5, 0.5], ["Pt", "2h", 0.5, 0.5, 0.3349], ["Pt", "4i", 0, 0.5, 0.1712], ["In", "1a", 0, 0, 0]], "relaxed_in": "r²SCAN", "before_relaxation": {"source": "a calculated one from the Alexandria database", "space_group": "P4/mmm", "cell": {"a": 4.035, "c": 12.12}, "sites": [["Hf", "2g", 0, 0, 0.3312], ["Pt", "1c", 0.5, 0.5, 0], ["Pt", "2e", 0, 0.5, 0.5], ["Pt", "2h", 0.5, 0.5, 0.3348], ["Pt", "4i", 0, 0.5, 0.1716], ["In", "1a", 0, 0, 0]]}}, "notes_on_the_results": {"notes": ["The relaxed crystal is itself among the listed phases, one from Alexandria.", "No lower state came from starting with parallel spins."]}, "run_times": {"relaxation_and_ground_state": ["The learned potential PET-MAD, first guess at the structure, which DFT may not use (12 atoms): 13 s on 4 vCPUs (AMD EPYC).", "Our DFT code, r²SCAN single point, 5 runs (12 atoms): from 13 s (144 k-points, light settings) to 24 s (432 k-points) on 4 vCPUs (AMD EPYC), summing to 93 s.", "Our DFT code, r²SCAN relaxation (12 atoms, 243 k-points, 4 steps): 10 s on 16 vCPUs (AMD EPYC).", "Our DFT code, r²SCAN single point with band energies (12 atoms, 256 k-points, bands at 115 k-points): 16 s on 16 vCPUs (AMD EPYC).", "Our DFT code, r²SCAN single point with density of states (12 atoms, 147 k-points, 1,176-point k-mesh for the density of states): 11 s on 16 vCPUs (AMD EPYC).", "Our DFT code, r²SCAN+SOC single point with density of states (12 atoms, 147 k-points, 1,176-point k-mesh for the density of states): 44 s on 16 vCPUs (AMD EPYC).", "Together these used 29 vCPU-minutes."]}}